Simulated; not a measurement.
{"series": "Dopants on 4.17% of the Si sites of Si₃Ge (1.5×10²¹ cm⁻³)", "what_changes": "the dopant", "about": "These values are gathered from the members' own records, and the series may have further members that aren't given here. A pair of members is compared in the methods that have both. The methods disagree on it if two put it in opposite orders, each by more than any stated margin, and it's otherwise too close to tell if one is within that margin. Signs are counted likewise. A percentage is null where the mean size is within the margin. Agreement between methods doesn't show that they're right.", "quantities": [{"quantity": "free electrons for each dopant, with holes negative", "methods_and_checks": ["Plane-wave PAW calculations in VASP 6.6.1 (our patched build) of ordered supercells with the undoped lattice, on r²SCAN's structures (with rVV10 in a layered host), with no spin–orbit coupling. Our own script unfolds their bands onto the host's."], "members": [{"member": "B", "note": "It takes the site Si 1c, beside 4 Si. Another site or form lies close, and the other methods might prefer it.", "HSE06": -1.0, "r²SCAN": -1.0, "TASK": -1.0, "LAK": -1.0}, {"member": "C", "note": "It takes the site Si 1c, beside 4 Si. Another site or form lies close, and the other methods might prefer it.", "HSE06": 0.0, "r²SCAN": 0.0, "TASK": 0.0, "LAK": 0.0}, {"member": "N", "note": "It takes the site Si 1c, beside 4 Si. It lowers its site's symmetry to the point group m. Another site or form lies close, and the other methods might prefer it. In HSE06, r²SCAN, TASK and LAK it has a moment. In HSE06, r²SCAN, TASK and LAK other states lie between the host's edges, so the cell's own gap is narrower.", "HSE06": 0.0, "r²SCAN": 0.0, "TASK": 0.0, "LAK": 0.0}, {"member": "Al", "note": "It takes the site Si 2g, beside 2 Si and 2 Ge. Another site or form lies close, and the other methods might prefer it.", "HSE06": -1.0, "r²SCAN": -1.0, "TASK": -1.0, "LAK": -1.0}, {"member": "P", "note": "It takes the site Si 1c, beside 4 Si. Another site or form lies close, and the other methods might prefer it.", "HSE06": 1.0, "r²SCAN": 1.0, "TASK": 1.0, "LAK": 1.0}, {"member": "Ga", "note": "It takes the site Si 2g, beside 2 Si and 2 Ge. Another site or form lies close, and the other methods might prefer it.", "HSE06": -1.0, "r²SCAN": -1.0, "TASK": -1.0, "LAK": -1.0}, {"member": "As", "note": "It takes the site Si 2g, beside 2 Si and 2 Ge. Another site or form lies close, and the other methods might prefer it.", "HSE06": 1.0, "r²SCAN": 1.0, "TASK": 1.0, "LAK": 1.0}, {"member": "In", "note": "It takes the site Si 2g, beside 2 Si and 2 Ge. Another site or form lies close, and the other methods might prefer it. In HSE06, r²SCAN, TASK and LAK it mixes so much with the band that its mass is rough.", "HSE06": -1.0, "r²SCAN": -1.0, "TASK": -1.0, "LAK": -1.0}, {"member": "Sn", "note": "It takes the site Si 2g, beside 2 Si and 2 Ge. Another site or form lies close, and the other methods might prefer it.", "HSE06": 0.0, "r²SCAN": 0.0, "TASK": 0.0, "LAK": 0.0}, {"member": "Sb", "note": "It takes the site Si 2g, beside 2 Si and 2 Ge. Another site or form lies close, and the other methods might prefer it.", "HSE06": 1.0, "r²SCAN": 1.0, "TASK": 1.0, "LAK": 1.0}, {"member": "Te", "note": "It takes the site Si 2g, beside 2 Si and 2 Ge. Another site or form lies close, and the other methods might prefer it.", "HSE06": 2.0, "r²SCAN": 2.0, "TASK": 2.0, "LAK": 2.0}, {"member": "Tl", "note": "It takes the site Si 2g, beside 2 Si and 2 Ge. Another site or form lies close, and the other methods might prefer it. In HSE06, r²SCAN, TASK and LAK its effect on the Fermi level is uncertain. In HSE06, r²SCAN, TASK and LAK it mixes so much with the band that its mass is rough.", "HSE06": -1.0, "r²SCAN": -1.0, "TASK": -1.0, "LAK": -1.0}, {"member": "Pb", "note": "It takes the site Si 2g, beside 2 Si and 2 Ge. Another site or form lies close, and the other methods might prefer it.", "HSE06": 0.0, "r²SCAN": 0.0, "TASK": 0.0, "LAK": 0.0}, {"member": "Bi", "note": "It takes the site Si 2g, beside 2 Si and 2 Ge. Another site or form lies close, and the other methods might prefer it.", "HSE06": 1.0, "r²SCAN": 1.0, "TASK": 1.0, "LAK": 1.0}], "agreement": {"margin": 0.15, "all methods": {"on_each_member's_sign": {"agree": 10, "disagree": 0, "too_close_to_tell": 4}, "on_each_pair's_order": {"agree": 69, "disagree": 0, "too_close_to_tell": 22}}, "r²SCAN against HSE06": {"on_each_member's_sign": {"agree": 10, "disagree": 0, "too_close_to_tell": 4}, "on_each_pair's_order": {"agree": 69, "disagree": 0, "too_close_to_tell": 22}, "mean_difference": 0.0, "mean_absolute_difference_as_percent_of_the_mean_size": 0.0, "mean_absolute_difference_in_changes_between_members_as_percent_of_their_mean_size": 0.0}, "TASK against HSE06": {"on_each_member's_sign": {"agree": 10, "disagree": 0, "too_close_to_tell": 4}, "on_each_pair's_order": {"agree": 69, "disagree": 0, "too_close_to_tell": 22}, "mean_difference": 0.0, "mean_absolute_difference_as_percent_of_the_mean_size": 0.0, "mean_absolute_difference_in_changes_between_members_as_percent_of_their_mean_size": 0.0}, "LAK against HSE06": {"on_each_member's_sign": {"agree": 10, "disagree": 0, "too_close_to_tell": 4}, "on_each_pair's_order": {"agree": 69, "disagree": 0, "too_close_to_tell": 22}, "mean_difference": 0.0, "mean_absolute_difference_as_percent_of_the_mean_size": 0.0, "mean_absolute_difference_in_changes_between_members_as_percent_of_their_mean_size": 0.0}}}, {"quantity": "the gap between the cell's own filled and empty bands, at the undoped lattice, in eV", "methods_and_checks": ["Plane-wave PAW calculations in VASP 6.6.1 (our patched build) of ordered supercells with the undoped lattice, on r²SCAN's structures (with rVV10 in a layered host), with no spin–orbit coupling. Our own script unfolds their bands onto the host's. It's over the k-points that were run, and counts the dopant's own bands. It's negative where they overlap, and isn't given where the carriers are clearly free or a band is partly filled."], "members": [{"member": "B", "note": "It takes the site Si 1c, beside 4 Si. Another site or form lies close, and the other methods might prefer it."}, {"member": "C", "note": "It takes the site Si 1c, beside 4 Si. Another site or form lies close, and the other methods might prefer it.", "HSE06": 0.854, "r²SCAN": 0.51, "TASK": 0.712, "LAK": 0.885}, {"member": "N", "note": "It takes the site Si 1c, beside 4 Si. It lowers its site's symmetry to the point group m. Another site or form lies close, and the other methods might prefer it. In HSE06, r²SCAN, TASK and LAK it has a moment. In HSE06, r²SCAN, TASK and LAK other states lie between the host's edges, so the cell's own gap is narrower.", "HSE06": 0.624, "r²SCAN": 0.323, "TASK": 0.562, "LAK": 0.61}, {"member": "Al", "note": "It takes the site Si 2g, beside 2 Si and 2 Ge. Another site or form lies close, and the other methods might prefer it."}, {"member": "P", "note": "It takes the site Si 1c, beside 4 Si. Another site or form lies close, and the other methods might prefer it."}, {"member": "Ga", "note": "It takes the site Si 2g, beside 2 Si and 2 Ge. Another site or form lies close, and the other methods might prefer it."}, {"member": "As", "note": "It takes the site Si 2g, beside 2 Si and 2 Ge. Another site or form lies close, and the other methods might prefer it."}, {"member": "In", "note": "It takes the site Si 2g, beside 2 Si and 2 Ge. Another site or form lies close, and the other methods might prefer it. In HSE06, r²SCAN, TASK and LAK it mixes so much with the band that its mass is rough."}, {"member": "Sn", "note": "It takes the site Si 2g, beside 2 Si and 2 Ge. Another site or form lies close, and the other methods might prefer it.", "HSE06": 0.821, "r²SCAN": 0.479, "TASK": 0.68, "LAK": 0.832}, {"member": "Sb", "note": "It takes the site Si 2g, beside 2 Si and 2 Ge. Another site or form lies close, and the other methods might prefer it."}, {"member": "Te", "note": "It takes the site Si 2g, beside 2 Si and 2 Ge. Another site or form lies close, and the other methods might prefer it."}, {"member": "Tl", "note": "It takes the site Si 2g, beside 2 Si and 2 Ge. Another site or form lies close, and the other methods might prefer it. In HSE06, r²SCAN, TASK and LAK its effect on the Fermi level is uncertain. In HSE06, r²SCAN, TASK and LAK it mixes so much with the band that its mass is rough."}, {"member": "Pb", "note": "It takes the site Si 2g, beside 2 Si and 2 Ge. Another site or form lies close, and the other methods might prefer it.", "HSE06": 0.78, "r²SCAN": 0.45, "TASK": 0.643, "LAK": 0.781}, {"member": "Bi", "note": "It takes the site Si 2g, beside 2 Si and 2 Ge. Another site or form lies close, and the other methods might prefer it."}], "agreement": {"margin": 0.01, "all methods": {"on_each_member's_sign": {"agree": 4, "disagree": 0}, "on_each_pair's_order": {"agree": 6, "disagree": 0}}, "r²SCAN against HSE06": {"on_each_member's_sign": {"agree": 4, "disagree": 0}, "on_each_pair's_order": {"agree": 6, "disagree": 0}, "mean_difference": -0.329, "mean_absolute_difference_as_percent_of_the_mean_size": 42.8, "mean_absolute_difference_in_changes_between_members_as_percent_of_their_mean_size": 19.3}, "TASK against HSE06": {"on_each_member's_sign": {"agree": 4, "disagree": 0}, "on_each_pair's_order": {"agree": 6, "disagree": 0}, "mean_difference": -0.12, "mean_absolute_difference_as_percent_of_the_mean_size": 15.7, "mean_absolute_difference_in_changes_between_members_as_percent_of_their_mean_size": 33.4}, "LAK against HSE06": {"on_each_member's_sign": {"agree": 4, "disagree": 0}, "on_each_pair's_order": {"agree": 6, "disagree": 0}, "mean_difference": 0.00725, "mean_absolute_difference_as_percent_of_the_mean_size": 1.9, "mean_absolute_difference_in_changes_between_members_as_percent_of_their_mean_size": 19.8}}}, {"quantity": "the change in the gap between the host's band edges, at the undoped lattice, in eV", "methods_and_checks": ["Plane-wave PAW calculations in VASP 6.6.1 (our patched build) of ordered supercells with the undoped lattice, on r²SCAN's structures (with rVV10 in a layered host), with no spin–orbit coupling. Our own script unfolds their bands onto the host's. None of these functionals has the carriers' dynamical screening, which narrows a real doped crystal's gap, and only the hybrid has part of their exchange. The gap's narrowing by carriers missed our check: for Si in β-Ga₂O₃ and Zn in GaAs, HSE06 gave only about 12% of that inferred from measurements, and the meta-GGAs about 5%. For 11 isovalent dopants in tetrahedral hosts and In₂O₃, HSE06's change of gap, with the lattice free, always had the measured sign, and a median error of 0.02 eV, or 18% (15 to 34% in the meta-GGAs). It missed our check on the differences between one host's dopants. The array's shape matters. For 147 dopants in two shapes of cell, scaled to one concentration, r²SCAN's change of gap differed by a median of 0.012 eV (28% of it), and for one in ten by over 0.04 eV, or more than its own size. The edges are the host's own, at Γ and at M, and each is the mean of any states that the dopant splits, at one k-point of the cell. Its own states, a split-off one or another valley may lie further into the gap."], "members": [{"member": "B", "note": "It takes the site Si 1c, beside 4 Si. Another site or form lies close, and the other methods might prefer it.", "HSE06": -0.143, "r²SCAN": -0.097, "TASK": -0.109, "LAK": -0.097}, {"member": "C", "note": "It takes the site Si 1c, beside 4 Si. Another site or form lies close, and the other methods might prefer it.", "HSE06": -0.051, "r²SCAN": -0.043, "TASK": -0.044, "LAK": -0.044}, {"member": "N", "note": "It takes the site Si 1c, beside 4 Si. It lowers its site's symmetry to the point group m. Another site or form lies close, and the other methods might prefer it. In HSE06, r²SCAN, TASK and LAK it has a moment. In HSE06, r²SCAN, TASK and LAK other states lie between the host's edges, so the cell's own gap is narrower.", "HSE06": 0.073, "r²SCAN": 0.094, "TASK": 0.101, "LAK": 0.061}, {"member": "Al", "note": "It takes the site Si 2g, beside 2 Si and 2 Ge. Another site or form lies close, and the other methods might prefer it.", "HSE06": -0.12, "r²SCAN": -0.087, "TASK": -0.092, "LAK": -0.1}, {"member": "P", "note": "It takes the site Si 1c, beside 4 Si. Another site or form lies close, and the other methods might prefer it.", "HSE06": 0.015, "r²SCAN": 0.057, "TASK": 0.034, "LAK": 0.058}, {"member": "Ga", "note": "It takes the site Si 2g, beside 2 Si and 2 Ge. Another site or form lies close, and the other methods might prefer it.", "HSE06": -0.121, "r²SCAN": -0.092, "TASK": -0.096, "LAK": -0.108}, {"member": "As", "note": "It takes the site Si 2g, beside 2 Si and 2 Ge. Another site or form lies close, and the other methods might prefer it.", "HSE06": -0.013, "r²SCAN": 0.034, "TASK": 0.012, "LAK": 0.024}, {"member": "In", "note": "It takes the site Si 2g, beside 2 Si and 2 Ge. Another site or form lies close, and the other methods might prefer it. In HSE06, r²SCAN, TASK and LAK it mixes so much with the band that its mass is rough.", "HSE06": -0.232, "r²SCAN": -0.197, "TASK": -0.211, "LAK": -0.234}, {"member": "Sn", "note": "It takes the site Si 2g, beside 2 Si and 2 Ge. Another site or form lies close, and the other methods might prefer it.", "HSE06": -0.073, "r²SCAN": -0.063, "TASK": -0.066, "LAK": -0.082}, {"member": "Sb", "note": "It takes the site Si 2g, beside 2 Si and 2 Ge. Another site or form lies close, and the other methods might prefer it.", "HSE06": -0.069, "r²SCAN": -0.011, "TASK": -0.046, "LAK": -0.031}, {"member": "Te", "note": "It takes the site Si 2g, beside 2 Si and 2 Ge. Another site or form lies close, and the other methods might prefer it.", "HSE06": -0.01, "r²SCAN": 0.07, "TASK": 0.029, "LAK": 0.01}, {"member": "Tl", "note": "It takes the site Si 2g, beside 2 Si and 2 Ge. Another site or form lies close, and the other methods might prefer it. In HSE06, r²SCAN, TASK and LAK its effect on the Fermi level is uncertain. In HSE06, r²SCAN, TASK and LAK it mixes so much with the band that its mass is rough.", "HSE06": -0.275, "r²SCAN": -0.23, "TASK": -0.253, "LAK": -0.291}, {"member": "Pb", "note": "It takes the site Si 2g, beside 2 Si and 2 Ge. Another site or form lies close, and the other methods might prefer it.", "HSE06": -0.105, "r²SCAN": -0.086, "TASK": -0.093, "LAK": -0.121}, {"member": "Bi", "note": "It takes the site Si 2g, beside 2 Si and 2 Ge. Another site or form lies close, and the other methods might prefer it.", "HSE06": -0.066, "r²SCAN": -0.007, "TASK": -0.038, "LAK": -0.039}], "agreement": {"margin": 0.01, "all methods": {"on_each_member's_sign": {"agree": 11, "disagree": 1, "too_close_to_tell": 2}, "on_each_pair's_order": {"agree": 77, "disagree": 8, "too_close_to_tell": 6}}, "r²SCAN against HSE06": {"on_each_member's_sign": {"agree": 11, "disagree": 1, "too_close_to_tell": 2}, "on_each_pair's_order": {"agree": 79, "disagree": 3, "too_close_to_tell": 9}, "mean_difference": 0.038, "mean_absolute_difference_as_percent_of_the_mean_size": 38.9, "mean_absolute_difference_in_changes_between_members_as_percent_of_their_mean_size": 22.1}, "TASK against HSE06": {"on_each_member's_sign": {"agree": 12, "disagree": 1, "too_close_to_tell": 1}, "on_each_pair's_order": {"agree": 81, "disagree": 0, "too_close_to_tell": 10}, "mean_difference": 0.0227, "mean_absolute_difference_as_percent_of_the_mean_size": 23.3, "mean_absolute_difference_in_changes_between_members_as_percent_of_their_mean_size": 10.0}, "LAK against HSE06": {"on_each_member's_sign": {"agree": 12, "disagree": 1, "too_close_to_tell": 1}, "on_each_pair's_order": {"agree": 78, "disagree": 5, "too_close_to_tell": 8}, "mean_difference": 0.014, "mean_absolute_difference_as_percent_of_the_mean_size": 22.4, "mean_absolute_difference_in_changes_between_members_as_percent_of_their_mean_size": 25.0}}}, {"quantity": "the change in the gap once the lattice is free, in eV", "methods_and_checks": ["Plane-wave PAW calculations in VASP 6.6.1 (our patched build) of ordered supercells with the undoped lattice, on r²SCAN's structures (with rVV10 in a layered host), with no spin–orbit coupling. Our own script unfolds their bands onto the host's. None of these functionals has the carriers' dynamical screening, which narrows a real doped crystal's gap, and only the hybrid has part of their exchange. The gap's narrowing by carriers missed our check: for Si in β-Ga₂O₃ and Zn in GaAs, HSE06 gave only about 12% of that inferred from measurements, and the meta-GGAs about 5%. For 11 isovalent dopants in tetrahedral hosts and In₂O₃, HSE06's change of gap, with the lattice free, always had the measured sign, and a median error of 0.02 eV, or 18% (15 to 34% in the meta-GGAs). It missed our check on the differences between one host's dopants. The array's shape matters. For 147 dopants in two shapes of cell, scaled to one concentration, r²SCAN's change of gap differed by a median of 0.012 eV (28% of it), and for one in ten by over 0.04 eV, or more than its own size. The edges are the host's own, at Γ and at M, and each is the mean of any states that the dopant splits, at one k-point of the cell. Its own states, a split-off one or another valley may lie further into the gap. To that is added the undoped host's change of gap, in r²SCAN, under the strain that would free the doped cell."], "members": [{"member": "B", "note": "It takes the site Si 1c, beside 4 Si. Another site or form lies close, and the other methods might prefer it.", "HSE06": -0.203, "r²SCAN": -0.157, "TASK": -0.168, "LAK": -0.157}, {"member": "C", "note": "It takes the site Si 1c, beside 4 Si. Another site or form lies close, and the other methods might prefer it.", "HSE06": -0.129, "r²SCAN": -0.121, "TASK": -0.122, "LAK": -0.122}, {"member": "N", "note": "It takes the site Si 1c, beside 4 Si. It lowers its site's symmetry to the point group m. Another site or form lies close, and the other methods might prefer it. In HSE06, r²SCAN, TASK and LAK it has a moment. In HSE06, r²SCAN, TASK and LAK other states lie between the host's edges, so the cell's own gap is narrower.", "HSE06": 0.026, "r²SCAN": 0.047, "TASK": 0.054, "LAK": 0.014}, {"member": "Al", "note": "It takes the site Si 2g, beside 2 Si and 2 Ge. Another site or form lies close, and the other methods might prefer it.", "HSE06": -0.107, "r²SCAN": -0.074, "TASK": -0.079, "LAK": -0.087}, {"member": "P", "note": "It takes the site Si 1c, beside 4 Si. Another site or form lies close, and the other methods might prefer it.", "HSE06": 0.002, "r²SCAN": 0.044, "TASK": 0.022, "LAK": 0.046}, {"member": "Ga", "note": "It takes the site Si 2g, beside 2 Si and 2 Ge. Another site or form lies close, and the other methods might prefer it.", "HSE06": -0.114, "r²SCAN": -0.085, "TASK": -0.09, "LAK": -0.102}, {"member": "As", "note": "It takes the site Si 2g, beside 2 Si and 2 Ge. Another site or form lies close, and the other methods might prefer it.", "HSE06": -0.015, "r²SCAN": 0.033, "TASK": 0.011, "LAK": 0.023}, {"member": "In", "note": "It takes the site Si 2g, beside 2 Si and 2 Ge. Another site or form lies close, and the other methods might prefer it. In HSE06, r²SCAN, TASK and LAK it mixes so much with the band that its mass is rough.", "HSE06": -0.198, "r²SCAN": -0.164, "TASK": -0.177, "LAK": -0.2}, {"member": "Sn", "note": "It takes the site Si 2g, beside 2 Si and 2 Ge. Another site or form lies close, and the other methods might prefer it.", "HSE06": -0.036, "r²SCAN": -0.026, "TASK": -0.029, "LAK": -0.045}, {"member": "Sb", "note": "It takes the site Si 2g, beside 2 Si and 2 Ge. Another site or form lies close, and the other methods might prefer it.", "HSE06": -0.041, "r²SCAN": 0.017, "TASK": -0.017, "LAK": -0.002}, {"member": "Te", "note": "It takes the site Si 2g, beside 2 Si and 2 Ge. Another site or form lies close, and the other methods might prefer it.", "HSE06": 0.021, "r²SCAN": 0.102, "TASK": 0.06, "LAK": 0.041}, {"member": "Tl", "note": "It takes the site Si 2g, beside 2 Si and 2 Ge. Another site or form lies close, and the other methods might prefer it. In HSE06, r²SCAN, TASK and LAK its effect on the Fermi level is uncertain. In HSE06, r²SCAN, TASK and LAK it mixes so much with the band that its mass is rough.", "HSE06": -0.238, "r²SCAN": -0.193, "TASK": -0.216, "LAK": -0.254}, {"member": "Pb", "note": "It takes the site Si 2g, beside 2 Si and 2 Ge. Another site or form lies close, and the other methods might prefer it.", "HSE06": -0.059, "r²SCAN": -0.04, "TASK": -0.047, "LAK": -0.075}, {"member": "Bi", "note": "It takes the site Si 2g, beside 2 Si and 2 Ge. Another site or form lies close, and the other methods might prefer it.", "HSE06": -0.026, "r²SCAN": 0.033, "TASK": 0.003, "LAK": 0.001}], "agreement": {"margin": 0.01, "all methods": {"on_each_member's_sign": {"agree": 10, "disagree": 3, "too_close_to_tell": 1}, "on_each_pair's_order": {"agree": 81, "disagree": 1, "too_close_to_tell": 9}}, "r²SCAN against HSE06": {"on_each_member's_sign": {"agree": 10, "disagree": 3, "too_close_to_tell": 1}, "on_each_pair's_order": {"agree": 84, "disagree": 0, "too_close_to_tell": 7}, "mean_difference": 0.0381, "mean_absolute_difference_as_percent_of_the_mean_size": 43.9, "mean_absolute_difference_in_changes_between_members_as_percent_of_their_mean_size": 23.5}, "TASK against HSE06": {"on_each_member's_sign": {"agree": 11, "disagree": 1, "too_close_to_tell": 2}, "on_each_pair's_order": {"agree": 85, "disagree": 0, "too_close_to_tell": 6}, "mean_difference": 0.023, "mean_absolute_difference_as_percent_of_the_mean_size": 26.5, "mean_absolute_difference_in_changes_between_members_as_percent_of_their_mean_size": 10.7}, "LAK against HSE06": {"on_each_member's_sign": {"agree": 10, "disagree": 1, "too_close_to_tell": 3}, "on_each_pair's_order": {"agree": 82, "disagree": 1, "too_close_to_tell": 8}, "mean_difference": 0.0141, "mean_absolute_difference_as_percent_of_the_mean_size": 25.3, "mean_absolute_difference_in_changes_between_members_as_percent_of_their_mean_size": 26.7}}}, {"quantity": "the Fermi level's depth into the valence band, in eV", "methods_and_checks": ["Plane-wave PAW calculations in VASP 6.6.1 (our patched build) of ordered supercells with the undoped lattice, on r²SCAN's structures (with rVV10 in a layered host), with no spin–orbit coupling. Our own script unfolds their bands onto the host's. The rise of the absorption edge, or of the Fermi level over the valence edge, missed our check: for 10 donors in oxides and GaN, HSE06's was always above the measured one, by a median of 0.24 eV, or 82%, and the meta-GGAs' by 0.23 to 0.29 eV. It had the right order in 39 of the 41 pairs of one lab's samples that differ by over 0.05 eV. Between two shapes of cell, for 120 donors and acceptors in r²SCAN, the dopant's effect on the Fermi level differed by a median of 0.006 eV (2% of its depth), and for one in ten by over 0.04 eV (9%). Its effect on the mass differed by under 4% of the mass for nine in ten."], "members": [{"member": "B", "note": "It takes the site Si 1c, beside 4 Si. Another site or form lies close, and the other methods might prefer it.", "HSE06": 0.438, "r²SCAN": 0.431, "TASK": 0.479, "LAK": 0.423}, {"member": "Al", "note": "It takes the site Si 2g, beside 2 Si and 2 Ge. Another site or form lies close, and the other methods might prefer it.", "HSE06": 0.386, "r²SCAN": 0.388, "TASK": 0.434, "LAK": 0.379}, {"member": "Ga", "note": "It takes the site Si 2g, beside 2 Si and 2 Ge. Another site or form lies close, and the other methods might prefer it.", "HSE06": 0.398, "r²SCAN": 0.402, "TASK": 0.449, "LAK": 0.39}, {"member": "In", "note": "It takes the site Si 2g, beside 2 Si and 2 Ge. Another site or form lies close, and the other methods might prefer it. In HSE06, r²SCAN, TASK and LAK it mixes so much with the band that its mass is rough.", "HSE06": 0.372, "r²SCAN": 0.379, "TASK": 0.42, "LAK": 0.38}, {"member": "Tl", "note": "It takes the site Si 2g, beside 2 Si and 2 Ge. Another site or form lies close, and the other methods might prefer it. In HSE06, r²SCAN, TASK and LAK its effect on the Fermi level is uncertain. In HSE06, r²SCAN, TASK and LAK it mixes so much with the band that its mass is rough.", "HSE06": 0.389, "r²SCAN": 0.393, "TASK": 0.435, "LAK": 0.379}], "agreement": {"margin": 0.03, "all methods": {"on_each_member's_sign": {"agree": 5, "disagree": 0}, "on_each_pair's_order": {"agree": 3, "disagree": 0, "too_close_to_tell": 7}}, "r²SCAN against HSE06": {"on_each_member's_sign": {"agree": 5, "disagree": 0}, "on_each_pair's_order": {"agree": 3, "disagree": 0, "too_close_to_tell": 7}, "mean_difference": 0.002, "mean_absolute_difference_as_percent_of_the_mean_size": 1.2, "mean_absolute_difference_in_changes_between_members_as_percent_of_their_mean_size": null}, "TASK against HSE06": {"on_each_member's_sign": {"agree": 5, "disagree": 0}, "on_each_pair's_order": {"agree": 3, "disagree": 0, "too_close_to_tell": 7}, "mean_difference": 0.0468, "mean_absolute_difference_as_percent_of_the_mean_size": 11.8, "mean_absolute_difference_in_changes_between_members_as_percent_of_their_mean_size": null}, "LAK against HSE06": {"on_each_member's_sign": {"agree": 5, "disagree": 0}, "on_each_pair's_order": {"agree": 4, "disagree": 0, "too_close_to_tell": 6}, "mean_difference": -0.0064, "mean_absolute_difference_as_percent_of_the_mean_size": 2.4, "mean_absolute_difference_in_changes_between_members_as_percent_of_their_mean_size": null}}}, {"quantity": "the holes' optical mass, in free electron masses", "methods_and_checks": ["Plane-wave PAW calculations in VASP 6.6.1 (our patched build) of ordered supercells with the undoped lattice, on r²SCAN's structures (with rVV10 in a layered host), with no spin–orbit coupling. Our own script unfolds their bands onto the host's. The masses missed our check against measured plasma energies: for 10 pairs of host and dopant, HSE06's median error was 32%, and the meta-GGAs' 19 to 34%. In HSE06, Mo in In₂O₃ got no mass, and counts as a miss. P in Ge was within 1%, Sn in In₂O₃ about 10% too light, C in GaAs 45% too heavy, and Nb in SrTiO₃ 65% too light. Two labs' masses for Al in ZnO themselves differ by a factor of 1.8. Between two shapes of cell, for 120 donors and acceptors in r²SCAN, the dopant's effect on the Fermi level differed by a median of 0.006 eV (2% of its depth), and for one in ten by over 0.04 eV (9%). Its effect on the mass differed by under 4% of the mass for nine in ten."], "members": [{"member": "B", "note": "It takes the site Si 1c, beside 4 Si. Another site or form lies close, and the other methods might prefer it.", "HSE06": 0.371, "r²SCAN": 0.372, "TASK": 0.342, "LAK": 0.388}, {"member": "Al", "note": "It takes the site Si 2g, beside 2 Si and 2 Ge. Another site or form lies close, and the other methods might prefer it.", "HSE06": 0.373, "r²SCAN": 0.377, "TASK": 0.348, "LAK": 0.392}, {"member": "Ga", "note": "It takes the site Si 2g, beside 2 Si and 2 Ge. Another site or form lies close, and the other methods might prefer it.", "HSE06": 0.363, "r²SCAN": 0.366, "TASK": 0.338, "LAK": 0.381}, {"member": "In", "note": "It takes the site Si 2g, beside 2 Si and 2 Ge. Another site or form lies close, and the other methods might prefer it. In HSE06, r²SCAN, TASK and LAK it mixes so much with the band that its mass is rough.", "HSE06": 0.372, "r²SCAN": 0.376, "TASK": 0.346, "LAK": 0.4}, {"member": "Tl", "note": "It takes the site Si 2g, beside 2 Si and 2 Ge. Another site or form lies close, and the other methods might prefer it. In HSE06, r²SCAN, TASK and LAK its effect on the Fermi level is uncertain. In HSE06, r²SCAN, TASK and LAK it mixes so much with the band that its mass is rough.", "HSE06": 0.378, "r²SCAN": 0.381, "TASK": 0.35, "LAK": 0.4}], "agreement": {"margin": 0.03, "all methods": {"on_each_member's_sign": {"agree": 5, "disagree": 0}, "on_each_pair's_order": {"agree": 0, "disagree": 0, "too_close_to_tell": 10}}, "r²SCAN against HSE06": {"on_each_member's_sign": {"agree": 5, "disagree": 0}, "on_each_pair's_order": {"agree": 0, "disagree": 0, "too_close_to_tell": 10}, "mean_difference": 0.003, "mean_absolute_difference_as_percent_of_the_mean_size": 0.8, "mean_absolute_difference_in_changes_between_members_as_percent_of_their_mean_size": null}, "TASK against HSE06": {"on_each_member's_sign": {"agree": 5, "disagree": 0}, "on_each_pair's_order": {"agree": 0, "disagree": 0, "too_close_to_tell": 10}, "mean_difference": -0.0266, "mean_absolute_difference_as_percent_of_the_mean_size": 7.2, "mean_absolute_difference_in_changes_between_members_as_percent_of_their_mean_size": null}, "LAK against HSE06": {"on_each_member's_sign": {"agree": 5, "disagree": 0}, "on_each_pair's_order": {"agree": 0, "disagree": 0, "too_close_to_tell": 10}, "mean_difference": 0.0208, "mean_absolute_difference_as_percent_of_the_mean_size": 5.6, "mean_absolute_difference_in_changes_between_members_as_percent_of_their_mean_size": null}}}, {"quantity": "the holes' optical mass over that of the undoped host's rigid bands with as many, less one, in %", "methods_and_checks": ["Plane-wave PAW calculations in VASP 6.6.1 (our patched build) of ordered supercells with the undoped lattice, on r²SCAN's structures (with rVV10 in a layered host), with no spin–orbit coupling. Our own script unfolds their bands onto the host's. Between two shapes of cell, for 120 donors and acceptors in r²SCAN, the dopant's effect on the Fermi level differed by a median of 0.006 eV (2% of its depth), and for one in ten by over 0.04 eV (9%). Its effect on the mass differed by under 4% of the mass for nine in ten."], "members": [{"member": "B", "note": "It takes the site Si 1c, beside 4 Si. Another site or form lies close, and the other methods might prefer it.", "HSE06": 0.0, "r²SCAN": 1.0, "TASK": 0.0, "LAK": 1.0}, {"member": "Al", "note": "It takes the site Si 2g, beside 2 Si and 2 Ge. Another site or form lies close, and the other methods might prefer it.", "HSE06": 0.0, "r²SCAN": 2.0, "TASK": 2.0, "LAK": 2.0}, {"member": "Ga", "note": "It takes the site Si 2g, beside 2 Si and 2 Ge. Another site or form lies close, and the other methods might prefer it.", "HSE06": -2.0, "r²SCAN": -1.0, "TASK": -1.0, "LAK": -1.0}, {"member": "In", "note": "It takes the site Si 2g, beside 2 Si and 2 Ge. Another site or form lies close, and the other methods might prefer it. In HSE06, r²SCAN, TASK and LAK it mixes so much with the band that its mass is rough.", "HSE06": 0.0, "r²SCAN": 2.0, "TASK": 2.0, "LAK": 4.0}, {"member": "Tl", "note": "It takes the site Si 2g, beside 2 Si and 2 Ge. Another site or form lies close, and the other methods might prefer it. In HSE06, r²SCAN, TASK and LAK its effect on the Fermi level is uncertain. In HSE06, r²SCAN, TASK and LAK it mixes so much with the band that its mass is rough.", "HSE06": 2.0, "r²SCAN": 3.0, "TASK": 3.0, "LAK": 4.0}], "agreement": {"margin": 8.0, "all methods": {"on_each_member's_sign": {"agree": 0, "disagree": 0, "too_close_to_tell": 5}, "on_each_pair's_order": {"agree": 0, "disagree": 0, "too_close_to_tell": 10}}, "r²SCAN against HSE06": {"on_each_member's_sign": {"agree": 0, "disagree": 0, "too_close_to_tell": 5}, "on_each_pair's_order": {"agree": 0, "disagree": 0, "too_close_to_tell": 10}, "mean_difference": 1.4, "mean_absolute_difference_as_percent_of_the_mean_size": null, "mean_absolute_difference_in_changes_between_members_as_percent_of_their_mean_size": null}, "TASK against HSE06": {"on_each_member's_sign": {"agree": 0, "disagree": 0, "too_close_to_tell": 5}, "on_each_pair's_order": {"agree": 0, "disagree": 0, "too_close_to_tell": 10}, "mean_difference": 1.2, "mean_absolute_difference_as_percent_of_the_mean_size": null, "mean_absolute_difference_in_changes_between_members_as_percent_of_their_mean_size": null}, "LAK against HSE06": {"on_each_member's_sign": {"agree": 0, "disagree": 0, "too_close_to_tell": 5}, "on_each_pair's_order": {"agree": 0, "disagree": 0, "too_close_to_tell": 10}, "mean_difference": 2.0, "mean_absolute_difference_as_percent_of_the_mean_size": null, "mean_absolute_difference_in_changes_between_members_as_percent_of_their_mean_size": null}}}, {"quantity": "the lattice's mean linear strain over the dopants' density, in Å³", "methods_and_checks": [{"for": ["B", "C", "N", "Al", "Ga", "In", "Sn", "Tl", "Pb"], "about": "r²SCAN in VASP 6.6.1 (our patched build): the stress of an ordered supercell, relaxed at the undoped lattice, over the host's stiffness. Against measured lattices, for 17 dopants in Si, Ge, diamond, GaAs, GaSb and two oxides, the median error in the strain over the dopants' density was 0.25 Å³, or 9%, with every sign right, which passed our check. In those oxides, Nb's in SrTiO₃ was 1% too large, and Sn's in In₂O₃ 37% too small. It has no layered host."}, {"for": ["P", "As", "Sb", "Te", "Bi"], "about": "r²SCAN in VASP 6.6.1 (our patched build): the stress of an ordered supercell, relaxed at the undoped lattice, over the host's stiffness. Against measured lattices, for 17 dopants in Si, Ge, diamond, GaAs, GaSb and two oxides, the median error in the strain over the dopants' density was 0.25 Å³, or 9%, with every sign right, which passed our check. In those oxides, Nb's in SrTiO₃ was 1% too large, and Sn's in In₂O₃ 37% too small. It has no layered host. "}], "members": [{"member": "B", "note": "It takes the site Si 1c, beside 4 Si. Another site or form lies close, and the other methods might prefer it.", "r²SCAN": -6.03}, {"member": "C", "note": "It takes the site Si 1c, beside 4 Si. Another site or form lies close, and the other methods might prefer it.", "r²SCAN": -8.14}, {"member": "N", "note": "It takes the site Si 1c, beside 4 Si. It lowers its site's symmetry to the point group m. Another site or form lies close, and the other methods might prefer it. In HSE06, r²SCAN, TASK and LAK it has a moment. In HSE06, r²SCAN, TASK and LAK other states lie between the host's edges, so the cell's own gap is narrower.", "r²SCAN": -5.84}, {"member": "Al", "note": "It takes the site Si 2g, beside 2 Si and 2 Ge. Another site or form lies close, and the other methods might prefer it.", "r²SCAN": 1.63}, {"member": "P", "note": "It takes the site Si 1c, beside 4 Si. Another site or form lies close, and the other methods might prefer it.", "r²SCAN": -1.73}, {"member": "Ga", "note": "It takes the site Si 2g, beside 2 Si and 2 Ge. Another site or form lies close, and the other methods might prefer it.", "r²SCAN": 0.89}, {"member": "As", "note": "It takes the site Si 2g, beside 2 Si and 2 Ge. Another site or form lies close, and the other methods might prefer it.", "r²SCAN": 0.37}, {"member": "In", "note": "It takes the site Si 2g, beside 2 Si and 2 Ge. Another site or form lies close, and the other methods might prefer it. In HSE06, r²SCAN, TASK and LAK it mixes so much with the band that its mass is rough.", "r²SCAN": 3.91}, {"member": "Sn", "note": "It takes the site Si 2g, beside 2 Si and 2 Ge. Another site or form lies close, and the other methods might prefer it.", "r²SCAN": 4.07}, {"member": "Sb", "note": "It takes the site Si 2g, beside 2 Si and 2 Ge. Another site or form lies close, and the other methods might prefer it.", "r²SCAN": 3.46}, {"member": "Te", "note": "It takes the site Si 2g, beside 2 Si and 2 Ge. Another site or form lies close, and the other methods might prefer it.", "r²SCAN": 4.02}, {"member": "Tl", "note": "It takes the site Si 2g, beside 2 Si and 2 Ge. Another site or form lies close, and the other methods might prefer it. In HSE06, r²SCAN, TASK and LAK its effect on the Fermi level is uncertain. In HSE06, r²SCAN, TASK and LAK it mixes so much with the band that its mass is rough.", "r²SCAN": 4.27}, {"member": "Pb", "note": "It takes the site Si 2g, beside 2 Si and 2 Ge. Another site or form lies close, and the other methods might prefer it.", "r²SCAN": 5.08}, {"member": "Bi", "note": "It takes the site Si 2g, beside 2 Si and 2 Ge. Another site or form lies close, and the other methods might prefer it.", "r²SCAN": 4.9}]}, {"quantity": "the scattering potential for holes, in eV Å³", "methods_and_checks": ["Plane-wave PAW calculations in VASP 6.6.1 (our patched build) of ordered supercells with the undoped lattice, on r²SCAN's structures (with rVV10 in a layered host), with no spin–orbit coupling. Our own script unfolds their bands onto the host's. The array folds host states near the valence edge onto each other, and the dopant's self-consistent potential mixes them. The scattering potential is the root-mean-square matrix element between those that first become nearly level, about 0.34 eV from the edge and 0.81 Å⁻¹ apart, times the cell's volume. Where a second band is nearly level at the same wavevector, the mean includes the element with it too, which may be zero by symmetry. In the Born approximation the rate of scattering between them goes as its square. It isn't a mobility, and says nothing of scattering between other states. It's left out where the dopant mixes them strongly with further levels. It hasn't been checked against measurements."], "members": [{"member": "B", "note": "It takes the site Si 1c, beside 4 Si. Another site or form lies close, and the other methods might prefer it.", "HSE06": 5.0, "r²SCAN": 4.0}, {"member": "Al", "note": "It takes the site Si 2g, beside 2 Si and 2 Ge. Another site or form lies close, and the other methods might prefer it.", "HSE06": 100.0, "r²SCAN": 99.0, "TASK": 110.0, "LAK": 110.0}, {"member": "Ga", "note": "It takes the site Si 2g, beside 2 Si and 2 Ge. Another site or form lies close, and the other methods might prefer it.", "HSE06": 110.0, "r²SCAN": 100.0, "TASK": 110.0, "LAK": 120.0}, {"member": "In", "note": "It takes the site Si 2g, beside 2 Si and 2 Ge. Another site or form lies close, and the other methods might prefer it. In HSE06, r²SCAN, TASK and LAK it mixes so much with the band that its mass is rough.", "HSE06": 160.0, "r²SCAN": 150.0, "TASK": 170.0, "LAK": 170.0}, {"member": "Tl", "note": "It takes the site Si 2g, beside 2 Si and 2 Ge. Another site or form lies close, and the other methods might prefer it. In HSE06, r²SCAN, TASK and LAK its effect on the Fermi level is uncertain. In HSE06, r²SCAN, TASK and LAK it mixes so much with the band that its mass is rough.", "HSE06": 190.0, "r²SCAN": 180.0, "TASK": 200.0, "LAK": 200.0}], "agreement": {"margin": 10.0, "all methods": {"on_each_member's_sign": {"agree": 4, "disagree": 0, "too_close_to_tell": 1}, "on_each_pair's_order": {"agree": 9, "disagree": 0, "too_close_to_tell": 1}}, "r²SCAN against HSE06": {"on_each_member's_sign": {"agree": 4, "disagree": 0, "too_close_to_tell": 1}, "on_each_pair's_order": {"agree": 9, "disagree": 0, "too_close_to_tell": 1}, "mean_difference": -6.4, "mean_absolute_difference_as_percent_of_the_mean_size": 5.7, "mean_absolute_difference_in_changes_between_members_as_percent_of_their_mean_size": 6.3}, "TASK against HSE06": {"on_each_member's_sign": {"agree": 4, "disagree": 0}, "on_each_pair's_order": {"agree": 5, "disagree": 0, "too_close_to_tell": 1}, "mean_difference": 7.5, "mean_absolute_difference_as_percent_of_the_mean_size": 5.4, "mean_absolute_difference_in_changes_between_members_as_percent_of_their_mean_size": 9.4}, "LAK against HSE06": {"on_each_member's_sign": {"agree": 4, "disagree": 0}, "on_each_pair's_order": {"agree": 5, "disagree": 0, "too_close_to_tell": 1}, "mean_difference": 10.0, "mean_absolute_difference_as_percent_of_the_mean_size": 7.1, "mean_absolute_difference_in_changes_between_members_as_percent_of_their_mean_size": 0.0}}}, {"quantity": "the Fermi level's depth into the conduction band, in eV", "methods_and_checks": ["Plane-wave PAW calculations in VASP 6.6.1 (our patched build) of ordered supercells with the undoped lattice, on r²SCAN's structures (with rVV10 in a layered host), with no spin–orbit coupling. Our own script unfolds their bands onto the host's. The rise of the absorption edge, or of the Fermi level over the valence edge, missed our check: for 10 donors in oxides and GaN, HSE06's was always above the measured one, by a median of 0.24 eV, or 82%, and the meta-GGAs' by 0.23 to 0.29 eV. It had the right order in 39 of the 41 pairs of one lab's samples that differ by over 0.05 eV. Between two shapes of cell, for 120 donors and acceptors in r²SCAN, the dopant's effect on the Fermi level differed by a median of 0.006 eV (2% of its depth), and for one in ten by over 0.04 eV (9%). Its effect on the mass differed by under 4% of the mass for nine in ten."], "members": [{"member": "P", "note": "It takes the site Si 1c, beside 4 Si. Another site or form lies close, and the other methods might prefer it.", "HSE06": 0.518, "r²SCAN": 0.503, "TASK": 0.59, "LAK": 0.458}, {"member": "As", "note": "It takes the site Si 2g, beside 2 Si and 2 Ge. Another site or form lies close, and the other methods might prefer it.", "HSE06": 0.496, "r²SCAN": 0.481, "TASK": 0.554, "LAK": 0.442}, {"member": "Sb", "note": "It takes the site Si 2g, beside 2 Si and 2 Ge. Another site or form lies close, and the other methods might prefer it.", "HSE06": 0.534, "r²SCAN": 0.516, "TASK": 0.595, "LAK": 0.482}, {"member": "Bi", "note": "It takes the site Si 2g, beside 2 Si and 2 Ge. Another site or form lies close, and the other methods might prefer it.", "HSE06": 0.463, "r²SCAN": 0.451, "TASK": 0.507, "LAK": 0.404}], "agreement": {"margin": 0.03, "all methods": {"on_each_member's_sign": {"agree": 4, "disagree": 0}, "on_each_pair's_order": {"agree": 3, "disagree": 0, "too_close_to_tell": 3}}, "r²SCAN against HSE06": {"on_each_member's_sign": {"agree": 4, "disagree": 0}, "on_each_pair's_order": {"agree": 3, "disagree": 0, "too_close_to_tell": 3}, "mean_difference": -0.015, "mean_absolute_difference_as_percent_of_the_mean_size": 3.0, "mean_absolute_difference_in_changes_between_members_as_percent_of_their_mean_size": 7.7}, "TASK against HSE06": {"on_each_member's_sign": {"agree": 4, "disagree": 0}, "on_each_pair's_order": {"agree": 4, "disagree": 0, "too_close_to_tell": 2}, "mean_difference": 0.0587, "mean_absolute_difference_as_percent_of_the_mean_size": 11.7, "mean_absolute_difference_in_changes_between_members_as_percent_of_their_mean_size": 37.0}, "LAK against HSE06": {"on_each_member's_sign": {"agree": 4, "disagree": 0}, "on_each_pair's_order": {"agree": 4, "disagree": 0, "too_close_to_tell": 2}, "mean_difference": -0.0563, "mean_absolute_difference_as_percent_of_the_mean_size": 11.2, "mean_absolute_difference_in_changes_between_members_as_percent_of_their_mean_size": 12.3}}}, {"quantity": "the electrons' optical mass, in free electron masses", "methods_and_checks": ["Plane-wave PAW calculations in VASP 6.6.1 (our patched build) of ordered supercells with the undoped lattice, on r²SCAN's structures (with rVV10 in a layered host), with no spin–orbit coupling. Our own script unfolds their bands onto the host's. The masses missed our check against measured plasma energies: for 10 pairs of host and dopant, HSE06's median error was 32%, and the meta-GGAs' 19 to 34%. In HSE06, Mo in In₂O₃ got no mass, and counts as a miss. P in Ge was within 1%, Sn in In₂O₃ about 10% too light, C in GaAs 45% too heavy, and Nb in SrTiO₃ 65% too light. Two labs' masses for Al in ZnO themselves differ by a factor of 1.8. Between two shapes of cell, for 120 donors and acceptors in r²SCAN, the dopant's effect on the Fermi level differed by a median of 0.006 eV (2% of its depth), and for one in ten by over 0.04 eV (9%). Its effect on the mass differed by under 4% of the mass for nine in ten."], "members": [{"member": "P", "note": "It takes the site Si 1c, beside 4 Si. Another site or form lies close, and the other methods might prefer it.", "HSE06": 0.453, "r²SCAN": 0.476, "TASK": 0.462, "LAK": 0.491}, {"member": "As", "note": "It takes the site Si 2g, beside 2 Si and 2 Ge. Another site or form lies close, and the other methods might prefer it.", "HSE06": 0.453, "r²SCAN": 0.477, "TASK": 0.473, "LAK": 0.492}, {"member": "Sb", "note": "It takes the site Si 2g, beside 2 Si and 2 Ge. Another site or form lies close, and the other methods might prefer it.", "HSE06": 0.441, "r²SCAN": 0.464, "TASK": 0.457, "LAK": 0.477}, {"member": "Bi", "note": "It takes the site Si 2g, beside 2 Si and 2 Ge. Another site or form lies close, and the other methods might prefer it.", "HSE06": 0.447, "r²SCAN": 0.471, "TASK": 0.471, "LAK": 0.488}], "agreement": {"margin": 0.04, "all methods": {"on_each_member's_sign": {"agree": 4, "disagree": 0}, "on_each_pair's_order": {"agree": 0, "disagree": 0, "too_close_to_tell": 6}}, "r²SCAN against HSE06": {"on_each_member's_sign": {"agree": 4, "disagree": 0}, "on_each_pair's_order": {"agree": 0, "disagree": 0, "too_close_to_tell": 6}, "mean_difference": 0.0235, "mean_absolute_difference_as_percent_of_the_mean_size": 5.2, "mean_absolute_difference_in_changes_between_members_as_percent_of_their_mean_size": null}, "TASK against HSE06": {"on_each_member's_sign": {"agree": 4, "disagree": 0}, "on_each_pair's_order": {"agree": 0, "disagree": 0, "too_close_to_tell": 6}, "mean_difference": 0.0172, "mean_absolute_difference_as_percent_of_the_mean_size": 3.8, "mean_absolute_difference_in_changes_between_members_as_percent_of_their_mean_size": null}, "LAK against HSE06": {"on_each_member's_sign": {"agree": 4, "disagree": 0}, "on_each_pair's_order": {"agree": 0, "disagree": 0, "too_close_to_tell": 6}, "mean_difference": 0.0385, "mean_absolute_difference_as_percent_of_the_mean_size": 8.6, "mean_absolute_difference_in_changes_between_members_as_percent_of_their_mean_size": null}}}, {"quantity": "the electrons' optical mass over that of the undoped host's rigid bands with as many, less one, in %", "methods_and_checks": ["Plane-wave PAW calculations in VASP 6.6.1 (our patched build) of ordered supercells with the undoped lattice, on r²SCAN's structures (with rVV10 in a layered host), with no spin–orbit coupling. Our own script unfolds their bands onto the host's. Between two shapes of cell, for 120 donors and acceptors in r²SCAN, the dopant's effect on the Fermi level differed by a median of 0.006 eV (2% of its depth), and for one in ten by over 0.04 eV (9%). Its effect on the mass differed by under 4% of the mass for nine in ten."], "members": [{"member": "P", "note": "It takes the site Si 1c, beside 4 Si. Another site or form lies close, and the other methods might prefer it.", "HSE06": 2.0, "r²SCAN": 4.0, "TASK": 2.0, "LAK": 4.0}, {"member": "As", "note": "It takes the site Si 2g, beside 2 Si and 2 Ge. Another site or form lies close, and the other methods might prefer it.", "HSE06": 2.0, "r²SCAN": 4.0, "TASK": 5.0, "LAK": 4.0}, {"member": "Sb", "note": "It takes the site Si 2g, beside 2 Si and 2 Ge. Another site or form lies close, and the other methods might prefer it.", "HSE06": -1.0, "r²SCAN": 1.0, "TASK": 1.0, "LAK": 1.0}, {"member": "Bi", "note": "It takes the site Si 2g, beside 2 Si and 2 Ge. Another site or form lies close, and the other methods might prefer it.", "HSE06": 0.0, "r²SCAN": 3.0, "TASK": 4.0, "LAK": 4.0}], "agreement": {"margin": 8.0, "all methods": {"on_each_member's_sign": {"agree": 0, "disagree": 0, "too_close_to_tell": 4}, "on_each_pair's_order": {"agree": 0, "disagree": 0, "too_close_to_tell": 6}}, "r²SCAN against HSE06": {"on_each_member's_sign": {"agree": 0, "disagree": 0, "too_close_to_tell": 4}, "on_each_pair's_order": {"agree": 0, "disagree": 0, "too_close_to_tell": 6}, "mean_difference": 2.25, "mean_absolute_difference_as_percent_of_the_mean_size": null, "mean_absolute_difference_in_changes_between_members_as_percent_of_their_mean_size": null}, "TASK against HSE06": {"on_each_member's_sign": {"agree": 0, "disagree": 0, "too_close_to_tell": 4}, "on_each_pair's_order": {"agree": 0, "disagree": 0, "too_close_to_tell": 6}, "mean_difference": 2.25, "mean_absolute_difference_as_percent_of_the_mean_size": null, "mean_absolute_difference_in_changes_between_members_as_percent_of_their_mean_size": null}, "LAK against HSE06": {"on_each_member's_sign": {"agree": 0, "disagree": 0, "too_close_to_tell": 4}, "on_each_pair's_order": {"agree": 0, "disagree": 0, "too_close_to_tell": 6}, "mean_difference": 2.5, "mean_absolute_difference_as_percent_of_the_mean_size": null, "mean_absolute_difference_in_changes_between_members_as_percent_of_their_mean_size": null}}}]}